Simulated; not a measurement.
{"material": "amorphous Si₀.₆Al₀.₄O₁.₈ on monolayer WSe₂", "family": "amorphous insulators on monolayer channels", "design": {"channel": "WSe2", "host": "Si", "guest": "Al", "share": 0.4, "nitrogen": 0}, "what": "one periodic stack of amorphous Si₀.₆Al₀.₄O₁.₈ and monolayer WSe₂, with two interfaces", "formula": "Al20W12H8O94Se24Si30", "method": "A stack is periodic, with one perfect trigonal prismatic sheet of 12 formula units between the two faces of a film of the insulator. The film was melted and quenched alone by the learned potential PET-MAD, with every mass set to 25 u, and four hydrogens on each face, which extra anions balance (two H₂O in an oxide). Restraints kept it within 21 Å, the anions apart, and each hydrogen on an anion near its face. That potential, with D3's dispersion, laid the sheet on the film and set the stack's height. Then r²SCAN+rVV10 relaxed its atoms for up to about eight steps at Γ, and r²SCAN at one other k-point lined up the sheet and the film's middle by the potentials at their atoms. The insulator's edges are medians over 6 cells of the glass alone, which PET-MAD quenched and r²SCAN relaxed. They are from PBE0 with 1/ε∞ of exact exchange, in one snapshot of PET-MAD's zero-point and 300 K vibrations. The sheet is cut from the 2H crystal, as r²SCAN+rVV10 relaxes that. Its edges are the free sheet's in HSE06, each moved as spin–orbit coupling moves r²SCAN's. The code is our DFT code, but for the crystal, the spin–orbit shifts and the glass's ε∞, which are VASP's.", "check_against_measurements": {"summary": "This method failed its check, against 20 barriers for holes by photoemission on MoS₂ and WS₂ of one or more layers. A change of insulator was 1.31 eV off (root mean square), where 0.5 was allowed and predicting no change gives 1.28. The values were 1.0 eV off, and the worst, one each of TiO₂ and ZnO, 2.5 eV. Three changes of channel on silica were 0.95 eV off, against 0.57. Six conduction edges by internal photoemission were from 0.4 eV too low to 1.4 eV too high. These figures are from before hydrogen was tethered to the anions in the melt. The channel's gap, which the barrier for electrons subtracts, is unchecked, as are the density, the permittivity and the bonds.", "properties": {}}, "caveats": ["The barriers rest on the dipoles of the film's faces, which the potential and the assumed amount of hydrogen set, and the standard errors leave that out. The potential feels no long-range field, and nothing keeps a film unpolarised. So a stack's barriers are for the film's middle, between faces whose own can differ by 2 eV. An insulator that is grown on a sheet may meet it quite differently, and its screening of the sheet's gap isn't included.", "A stack has a gap if r²SCAN gives it over 0.3 eV at its one k-point. The others are averaged in, and the mean is unsound if they are the majority.", "By our own rule, a cell is partly crystallised if its cations' strongest Bragg peak is over half a perfect crystal's. Glassy ones have 0.15 to 0.4 of it, and some lie between.", "The hybrid's gaps of these glasses can miss those of real films by about 2 eV either way. Silica's is 9.9 eV against a measured 8.9 (Afanas'ev and Stesmans, 2000).", "The quick quench leaves defects in some films, such as molecules of water, or silicon with under four anions."], "against_photoemission": "This very pair wasn't compared. In the check's SiO₂ on multilayer WSe₂, the insulator's conduction edge over the channel's valence edge is 0.41 eV below one group's measured value. This design may miss by another amount.", "this_stack": {"electron_barrier_ev": 1.762, "hole_barrier_ev": 5.182, "r2scan_gap_at_one_k_point_ev": 2.296}, "mean_of_all_stacks": {"electron_barrier_ev": 1.745, "hole_barrier_ev": 5.201, "percent_with_a_gap": 100.0}, "partly_crystallised": false, "strongest_bragg_peak_of_the_cations": 0.18, "closest_pair_across_without_hydrogen": {"atoms": "Se–O", "angstrom": 2.99}, "hydrogens_on_no_anion": 0, "oxygens_with_two_or_more_hydrogens": 0, "silicons_with_under_four_anions": 0, "quench_ps": 14.1, "structure_from_learned_potential": {"lattice_angstrom": [[11.424, 0.0, 0.0], [-5.712, 9.894, 0.0], [0.0, 0.0, 28.176]], "sites_fractional": [["W", 0.1712, 0.6735, 0.0565], ["Se", 0.8367, 0.3398, 0.9979], ["Se", 0.8389, 0.3416, 0.1151], ["W", 0.337, 0.0063, 0.0578], ["Se", 0.0042, 0.674, 0.9977], ["Se", 0.0047, 0.6731, 0.1158], ["W", 0.1706, 0.1733, 0.0571], ["Se", 0.8374, 0.8394, 0.998], ["Se", 0.8376, 0.8408, 0.1163], ["W", 0.3376, 0.5062, 0.0565], ["Se", 0.0045, 0.1725, 0.9974], ["Se", 0.0032, 0.1733, 0.1155], ["W", 0.5031, 0.839, 0.0567], ["Se", 0.1713, 0.5066, 0.9972], ["Se", 0.1705, 0.5059, 0.1147], ["W", 0.504, 0.3411, 0.0579], ["Se", 0.1715, 0.0067, 0.9983], ["Se", 0.1699, 0.0068, 0.1164], ["W", 0.6704, 0.6739, 0.0573], ["Se", 0.3382, 0.3391, 0.9979], ["Se", 0.3364, 0.3402, 0.1164], ["W", 0.8372, 0.0062, 0.0567], ["Se", 0.5043, 0.6729, 0.9976], ["Se", 0.5028, 0.6729, 0.1161], ["W", 0.6711, 0.1733, 0.0574], ["Se", 0.3376, 0.8413, 0.9978], ["Se", 0.3369, 0.8386, 0.1161], ["W", 0.8376, 0.5079, 0.0567], ["Se", 0.5043, 0.1741, 0.9997], ["Se", 0.5047, 0.1736, 0.1167], ["W", 0.004, 0.8401, 0.0571], ["Se", 0.6697, 0.5074, 0.9987], ["Se", 0.6719, 0.508, 0.1163], ["W", 0.0044, 0.3396, 0.0562], ["Se", 0.6703, 0.0068, 0.9979], ["Se", 0.6698, 0.0051, 0.1154], ["O", 0.5842, 0.2867, 0.3958], ["O", 0.6232, 0.7154, 0.5941], ["Si", 0.7554, 0.0709, 0.4115], ["O", 0.0364, 0.9976, 0.3764], ["O", 0.0068, 0.2881, 0.7655], ["O", 0.3337, 0.6227, 0.526], ["Al", 0.338, 0.5824, 0.7904], ["O", 0.7799, 0.1726, 0.2067], ["O", 0.1318, 0.0914, 0.7608], ["O", 0.9733, 0.7986, 0.5299], ["O", 0.6026, 0.9224, 0.3006], ["Al", 0.0021, 0.4402, 0.5107], ["O", 0.0473, 0.472, 0.8378], ["Si", 0.5656, 0.3131, 0.2754], ["O", 0.0826, 0.8111, 0.6199], ["Si", 0.7459, 0.8648, 0.6051], ["Al", 0.3926, 0.3979, 0.8181], ["O", 0.6069, 0.13, 0.5921], ["Si", 0.5225, 0.1272, 0.3904], ["O", 0.1115, 0.4678, 0.5727], ["O", 0.9434, 0.5481, 0.5099], ["O", 0.0161, 0.6344, 0.2665], ["O", 0.1705, 0.5306, 0.3075], ["O", 0.7276, 0.9139, 0.6563], ["O", 0.6515, 0.9971, 0.4559], ["Si", 0.8876, 0.2245, 0.2502], ["O", 0.2852, 0.3822, 0.255], ["O", 0.4613, 0.1355, 0.891], ["O", 0.7327, 0.0769, 0.7578], ["O", 0.4659, 0.5757, 0.4481], ["O", 0.975, 0.7211, 0.4352], ["Si", 0.2245, 0.6297, 0.3569], ["O", 0.6139, 0.2033, 0.2715], ["O", 0.1655, 0.5404, 0.221], ["O", 0.5109, 0.8882, 0.7224], ["O", 0.8813, 0.9701, 0.7815], ["Si", 0.0638, 0.5251, 0.2632], ["Si", 0.5826, 0.531, 0.4592], ["O", 0.9548, 0.207, 0.8458], ["O", 0.0173, 0.1403, 0.502], ["O", 0.4394, 0.6813, 0.2639], ["Si", 0.0102, 0.3433, 0.609], ["O", 0.3489, 0.7682, 0.3344], ["Si", 0.9821, 0.9964, 0.7383], ["Si", 0.0192, 0.8784, 0.5768], ["O", 0.8918, 0.9145, 0.2981], ["O", 0.1718, 0.2087, 0.3255], ["Al", 0.3398, 0.992, 0.7201], ["Si", 0.4826, 0.767, 0.3126], ["O", 0.4743, 0.978, 0.5204], ["O", 0.1649, 0.2466, 0.4198], ["O", 0.2908, 0.8581, 0.7643], ["O", 0.7698, 0.9664, 0.3785], ["O", 0.8285, 0.5058, 0.3813], ["O", 0.5229, 0.4603, 0.5683], ["O", 0.2847, 0.2976, 0.5383], ["O", 0.1187, 0.0349, 0.5768], ["O", 0.8225, 0.6003, 0.6686], ["Si", 0.5158, 0.5589, 0.6077], ["Si", 0.6688, 0.4368, 0.3732], ["O", 0.612, 0.289, 0.8182], ["Si", 0.4699, 0.0737, 0.5611], ["O", 0.4562, 0.0605, 0.3376], ["O", 0.8955, 0.1997, 0.4235], ["O", 0.2285, 0.401, 0.8177], ["Al", 0.7726, 0.052, 0.6916], ["Si", 0.4374, 0.3307, 0.5339], ["O", 0.0577, 0.3741, 0.6626], ["Si", 0.0648, 0.3472, 0.8206], ["O", 0.3956, 0.2342, 0.2884], ["O", 0.7247, 0.62, 0.4835], ["O", 0.6397, 0.4238, 0.3165], ["O", 0.5855, 0.3892, 0.2251], ["O", 0.0975, 0.64, 0.3744], ["O", 0.8844, 0.8406, 0.6126], ["O", 0.8092, 0.1324, 0.2973], ["O", 0.0113, 0.2097, 0.5877], ["Al", 0.8983, 0.6621, 0.4899], ["Si", 0.2424, 0.8344, 0.6205], ["O", 0.6771, 0.3727, 0.9057], ["O", 0.9512, 0.1026, 0.7032], ["Al", 0.7853, 0.9688, 0.3184], ["Al", 0.8807, 0.1283, 0.537], ["O", 0.3889, 0.2771, 0.7726], ["Al", 0.2901, 0.5362, 0.2553], ["O", 0.153, 0.9502, 0.3024], ["Si", 0.1667, 0.1487, 0.3808], ["Al", 0.9295, 0.7665, 0.6619], ["Si", 0.2669, 0.2016, 0.7326], ["O", 0.6053, 0.5209, 0.4001], ["O", 0.6633, 0.1199, 0.3758], ["O", 0.451, 0.1986, 0.5456], ["O", 0.2346, 0.3064, 0.7078], ["O", 0.9755, 0.8747, 0.709], ["O", 0.8866, 0.2694, 0.5143], ["O", 0.3915, 0.7811, 0.4534], ["Si", 0.2762, 0.59, 0.5775], ["Si", 0.3448, 0.8468, 0.8197], ["O", 0.2887, 0.5686, 0.3942], ["Si", 0.4881, 0.9351, 0.4665], ["Si", 0.569, 0.0067, 0.7618], ["O", 0.9304, 0.3785, 0.2647], ["Si", 0.5496, 0.291, 0.8694], ["O", 0.1304, 0.4444, 0.4715], ["O", 0.2567, 0.7081, 0.6044], ["O", 0.3006, 0.1324, 0.3797], ["O", 0.5003, 0.3804, 0.4814], ["Al", 0.4522, 0.5629, 0.3828], ["O", 0.2767, 0.8936, 0.8591], ["Al", 0.0479, 0.2636, 0.4546], ["O", 0.4456, 0.347, 0.8669], ["Si", 0.0065, 0.9037, 0.329], ["O", 0.4735, 0.5604, 0.7982], ["O", 0.7341, 0.1703, 0.6723], ["Si", 0.3123, 0.3231, 0.303], ["O", 0.6389, 0.4073, 0.7243], ["O", 0.3667, 0.5491, 0.6113], ["O", 0.4503, 0.033, 0.4343], ["O", 0.8636, 0.3295, 0.6033], ["Al", 0.3157, 0.6013, 0.4635], ["O", 0.3382, 0.9727, 0.5942], ["O", 0.5105, 0.9521, 0.8145], ["Al", 0.1259, 0.1744, 0.5508], ["O", 0.9502, 0.7471, 0.3434], ["Si", 0.672, 0.4703, 0.6722], ["Al", 0.5503, 0.2797, 0.7624], ["O", 0.3113, 0.6944, 0.8263], ["O", 0.6609, 0.3494, 0.6381], ["O", 0.5449, 0.7111, 0.3508], ["Al", 0.0758, 0.2882, 0.7084], ["O", 0.2854, 0.853, 0.6776], ["O", 0.2845, 0.6032, 0.7349], ["O", 0.5083, 0.1066, 0.7442], ["Si", 0.9645, 0.6571, 0.3851], ["O", 0.3069, 0.1122, 0.6996], ["Al", 0.6282, 0.0901, 0.3108], ["O", 0.3982, 0.4364, 0.3402], ["O", 0.0076, 0.2012, 0.2326], ["Al", 0.3376, 0.7634, 0.7193], ["O", 0.7802, 0.9708, 0.5631], ["Al", 0.88, 0.1186, 0.7935], ["Al", 0.3087, 0.0711, 0.324], ["O", 0.5628, 0.5169, 0.6564], ["Si", 0.7148, 0.2461, 0.6273], ["H", 0.7043, 0.1862, 0.2128], ["H", 0.07, 0.7264, 0.2774], ["H", 0.6323, 0.4863, 0.2268], ["H", 0.1008, 0.2541, 0.2428], ["H", 0.3318, 0.9864, 0.8711], ["H", 0.1286, 0.5605, 0.8398], ["H", 0.5177, 0.1047, 0.9053], ["H", 0.7637, 0.4161, 0.8902]]}, "structure_after_r2scan": {"lattice_angstrom": [[11.424, 0.0, 0.0], [-5.712, 9.894, 0.0], [0.0, 0.0, 28.176]], "sites_fractional": [["W", 0.2188, 0.6953, 0.0572], ["Se", 0.8845, 0.3618, 0.9983], ["Se", 0.8876, 0.3635, 0.1169], ["W", 0.3845, 0.0274, 0.0586], ["Se", 0.0515, 0.6953, 0.9982], ["Se", 0.0529, 0.6952, 0.117], ["W", 0.2191, 0.1955, 0.0575], ["Se", 0.8856, 0.8615, 0.9983], ["Se", 0.8858, 0.8628, 0.1172], ["W", 0.3858, 0.5279, 0.0568], ["Se", 0.0525, 0.1951, 0.9979], ["Se", 0.052, 0.1957, 0.1164], ["W", 0.5512, 0.8612, 0.0571], ["Se", 0.2189, 0.5287, 0.9976], ["Se", 0.2199, 0.5283, 0.1156], ["W", 0.5519, 0.3624, 0.0584], ["Se", 0.219, 0.0282, 0.9986], ["Se", 0.2178, 0.0288, 0.1173], ["W", 0.7191, 0.6964, 0.0579], ["Se", 0.3864, 0.3609, 0.998], ["Se", 0.3846, 0.3622, 0.117], ["W", 0.8857, 0.0282, 0.0573], ["Se", 0.5529, 0.6954, 0.9979], ["Se", 0.5507, 0.6946, 0.1166], ["W", 0.7204, 0.1951, 0.0584], ["Se", 0.3851, 0.8631, 0.9981], ["Se", 0.385, 0.8602, 0.1171], ["W", 0.8858, 0.529, 0.0578], ["Se", 0.5527, 0.1944, 0.0007], ["Se", 0.5529, 0.195, 0.1177], ["W", 0.0518, 0.8617, 0.0578], ["Se", 0.7185, 0.5297, 0.9993], ["Se", 0.7195, 0.5298, 0.1172], ["W", 0.0522, 0.3621, 0.057], ["Se", 0.7188, 0.0289, 0.9982], ["Se", 0.7181, 0.0254, 0.1163], ["O", 0.5719, 0.282, 0.3951], ["O", 0.6104, 0.7083, 0.594], ["Si", 0.7443, 0.0678, 0.4114], ["O", 0.0271, 0.9913, 0.3778], ["O", 0.998, 0.2804, 0.764], ["O", 0.3221, 0.614, 0.5255], ["Al", 0.3312, 0.5769, 0.7892], ["O", 0.769, 0.1772, 0.2074], ["O", 0.1209, 0.085, 0.7593], ["O", 0.962, 0.7921, 0.5301], ["O", 0.5914, 0.9186, 0.3015], ["Al", 0.9858, 0.4313, 0.5099], ["O", 0.0369, 0.4673, 0.8336], ["Si", 0.5535, 0.3118, 0.2754], ["O", 0.0712, 0.8052, 0.6196], ["Si", 0.734, 0.8575, 0.6048], ["Al", 0.3815, 0.3897, 0.8166], ["O", 0.5961, 0.1255, 0.5914], ["Si", 0.51, 0.1224, 0.3899], ["O", 0.0988, 0.4612, 0.5721], ["O", 0.9298, 0.5412, 0.5101], ["O", 0.0106, 0.6355, 0.2681], ["O", 0.1607, 0.5276, 0.308], ["O", 0.7162, 0.9072, 0.656], ["O", 0.6405, 0.9928, 0.4559], ["Si", 0.8757, 0.2254, 0.2509], ["O", 0.2724, 0.3776, 0.2559], ["O", 0.448, 0.1245, 0.8916], ["O", 0.7243, 0.0731, 0.7565], ["O", 0.4543, 0.5705, 0.4482], ["O", 0.9638, 0.7159, 0.4359], ["Si", 0.2128, 0.6255, 0.3572], ["O", 0.6038, 0.2035, 0.2731], ["O", 0.1521, 0.5337, 0.2213], ["O", 0.5029, 0.8847, 0.7207], ["O", 0.8696, 0.9638, 0.78], ["Si", 0.0534, 0.5227, 0.2638], ["Si", 0.5706, 0.5254, 0.4592], ["O", 0.9467, 0.2026, 0.8445], ["O", 0.0044, 0.1365, 0.5022], ["O", 0.4268, 0.6775, 0.2649], ["Si", 0.9969, 0.3386, 0.6089], ["O", 0.3381, 0.765, 0.3358], ["Si", 0.9709, 0.9899, 0.7371], ["Si", 0.0068, 0.8723, 0.5768], ["O", 0.8827, 0.9132, 0.299], ["O", 0.1613, 0.2023, 0.3264], ["Al", 0.331, 0.9854, 0.719], ["Si", 0.4712, 0.7632, 0.3133], ["O", 0.4628, 0.9734, 0.5201], ["O", 0.1566, 0.24, 0.4206], ["O", 0.284, 0.8526, 0.763], ["O", 0.7606, 0.9649, 0.3783], ["O", 0.8172, 0.5002, 0.3821], ["O", 0.5095, 0.4536, 0.5684], ["O", 0.2713, 0.2914, 0.5386], ["O", 0.1036, 0.0292, 0.5773], ["O", 0.8092, 0.5924, 0.6679], ["Si", 0.5027, 0.5521, 0.6079], ["Si", 0.6577, 0.4326, 0.3729], ["O", 0.5967, 0.2749, 0.8185], ["Si", 0.4586, 0.0689, 0.5609], ["O", 0.4449, 0.054, 0.3373], ["O", 0.8845, 0.1963, 0.4245], ["O", 0.2191, 0.3954, 0.8161], ["Al", 0.7625, 0.0463, 0.6909], ["Si", 0.4242, 0.3246, 0.5338], ["O", 0.0478, 0.37, 0.6621], ["Si", 0.056, 0.342, 0.8189], ["O", 0.3842, 0.2303, 0.2893], ["O", 0.7121, 0.6128, 0.4842], ["O", 0.6291, 0.4235, 0.3164], ["O", 0.5593, 0.381, 0.2252], ["O", 0.0863, 0.6366, 0.375], ["O", 0.8715, 0.8324, 0.6125], ["O", 0.797, 0.1297, 0.2974], ["O", 0.9964, 0.2035, 0.588], ["Al", 0.8856, 0.6559, 0.4901], ["Si", 0.2311, 0.8282, 0.6198], ["O", 0.6589, 0.3641, 0.9065], ["O", 0.9411, 0.096, 0.7015], ["Al", 0.7749, 0.9672, 0.318], ["Al", 0.8663, 0.1217, 0.5368], ["O", 0.3771, 0.2685, 0.7708], ["Al", 0.279, 0.5323, 0.2546], ["O", 0.1411, 0.9434, 0.3032], ["Si", 0.1577, 0.1422, 0.3813], ["Al", 0.9169, 0.7583, 0.6615], ["Si", 0.2562, 0.1933, 0.7307], ["O", 0.5945, 0.5164, 0.4003], ["O", 0.6523, 0.1167, 0.3761], ["O", 0.4383, 0.1928, 0.5454], ["O", 0.2242, 0.2976, 0.7052], ["O", 0.964, 0.8672, 0.7081], ["O", 0.8679, 0.2625, 0.5167], ["O", 0.3801, 0.7764, 0.4539], ["Si", 0.2632, 0.5823, 0.5768], ["Si", 0.3385, 0.8427, 0.8189], ["O", 0.2764, 0.5638, 0.3949], ["Si", 0.4771, 0.931, 0.4661], ["Si", 0.5605, 0.0025, 0.7606], ["O", 0.9178, 0.3782, 0.2672], ["Si", 0.5351, 0.2792, 0.8697], ["O", 0.1154, 0.436, 0.4715], ["O", 0.2445, 0.7023, 0.6027], ["O", 0.2911, 0.1252, 0.3799], ["O", 0.4864, 0.3745, 0.4812], ["Al", 0.4412, 0.5583, 0.3829], ["O", 0.2701, 0.8917, 0.857], ["Al", 0.0389, 0.2576, 0.4539], ["O", 0.4313, 0.3353, 0.8647], ["Si", 0.9949, 0.8986, 0.3297], ["O", 0.4647, 0.5515, 0.7963], ["O", 0.7229, 0.1635, 0.6713], ["Si", 0.3003, 0.3185, 0.3035], ["O", 0.6281, 0.4017, 0.7248], ["O", 0.3536, 0.5427, 0.6113], ["O", 0.4388, 0.028, 0.434], ["O", 0.8524, 0.3299, 0.6044], ["Al", 0.3043, 0.5963, 0.463], ["O", 0.3272, 0.9673, 0.594], ["O", 0.5038, 0.9475, 0.813], ["Al", 0.1122, 0.1693, 0.5512], ["O", 0.9352, 0.7417, 0.3445], ["Si", 0.6583, 0.4633, 0.6724], ["Al", 0.5394, 0.2729, 0.7627], ["O", 0.307, 0.6906, 0.8247], ["O", 0.6447, 0.3412, 0.6384], ["O", 0.5335, 0.707, 0.3515], ["Al", 0.0665, 0.2817, 0.7069], ["O", 0.2751, 0.8453, 0.6767], ["O", 0.2779, 0.5975, 0.7336], ["O", 0.4988, 0.1014, 0.7427], ["Si", 0.9525, 0.6524, 0.3855], ["O", 0.2947, 0.1024, 0.6977], ["Al", 0.6177, 0.0874, 0.3106], ["O", 0.3849, 0.43, 0.3415], ["O", 0.9948, 0.2001, 0.2344], ["Al", 0.3302, 0.7577, 0.7185], ["O", 0.7691, 0.9631, 0.5626], ["Al", 0.8696, 0.1121, 0.7931], ["Al", 0.298, 0.0654, 0.3236], ["O", 0.5491, 0.5101, 0.6567], ["Si", 0.7025, 0.2413, 0.6272], ["H", 0.6948, 0.1936, 0.212], ["H", 0.0711, 0.7305, 0.2735], ["H", 0.6351, 0.4669, 0.2162], ["H", 0.0902, 0.2561, 0.2415], ["H", 0.3281, 0.9809, 0.8721], ["H", 0.1163, 0.5553, 0.8385], ["H", 0.4838, 0.115, 0.9216], ["H", 0.7467, 0.4209, 0.8931]]}, "definitions": "The barrier for holes is the channel's valence edge less the insulator's, and that for electrons is the insulator's conduction edge less the channel's. By our own rule, the glass's valence edge passes over one filled level for every 20 anions, which in oxides usually puts it 0.2 to 0.7 eV under the highest, and with nitrogen can put it further. Its conduction edge passes over up to as many empty levels that are spread over fewer than ten atoms.", "run_times": ["r²SCAN and HSE06 on the channel in our DFT code, 2 runs (3 to 12 atoms): 24 to 45 s each on 16 vCPUs (AMD EPYC, Intel Xeon).", "melt, quench and vibrations of the glass with PET-MAD, 6 runs (112 atoms): 2,626 to 3,510 s each on 4 vCPUs (AMD EPYC).", "r²SCAN relaxation of the glass in our DFT code, 6 runs (112 atoms): 91 to 248 s each on 16 vCPUs (AMD EPYC, Intel Xeon).", "levels of the glass in our DFT code, once with HSE06 and twice with dielectric-dependent PBE0, 6 runs (112 atoms): 170 to 353 s each on 16 vCPUs (AMD EPYC, Intel Xeon).", "melt and quench of the film with PET-MAD, 16 runs (152 atoms): 1,633 to 2,027 s each on 4 vCPUs (AMD EPYC).", "relaxation of the sheet on the film with PET-MAD and D3, 16 runs (188 atoms): 187 to 802 s each on 4 vCPUs (AMD EPYC, Intel Xeon).", "r²SCAN+rVV10 relaxation of the stack in our DFT code, 16 runs (188 atoms): 64 to 262 s each on 16 vCPUs (AMD EPYC, Intel Xeon)."]}